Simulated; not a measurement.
{"formula": "CaMg30CoO32", "space_group": "P4/mmm", "property": "magnetic ground state among collinear orders", "method": {"name": "r²SCAN+U (U = 2.3 eV on Co)", "program": "dft", "known_error": "On oxides and halides with a U in our tests, it told rightly whether a magnet has a net moment or is an antiferromagnet in 158 of 184, missed measured ordered moments by 0.3 μB on average, and gave an order to 10 of 11 that really have none. Its competing phases and elements may have used any of our builds. Put on one zero, their energies agreed within 0.13 meV per atom in nine of ten, but about one magnetic run in fifty ended in another state."}, "notes": ["The moments are spins alone, and a site's is that within a sphere whose radius is about 0.4 of its atom's shortest bond.", "A label such as O1 counts that element's sites, in the structure's order.", "In our tests on oxides, the gap in r²SCAN with a U missed measured ones by 0.5 eV on average, and was about as often too wide as too narrow."], "caution": "Some of these results are doubtful; see the notes after them.", "values": {"magnetic_order": "ferromagnetic", "kind_of_order_is_decided_in_this_method": false, "net_moment_μB_per_formula_unit": 3.0, "magnetisation_T": 0.058, "site_moments_μB": {"Co": 2.56, "O1": 0.04, "O5": 0.04}, "list_of_orders": [{"order": "spins opposed in all of the Co–Co pairs at 8.46 Å", "energy_meV_per_magnetic_atom": -0.4}, {"order": "spins opposed in 1/3 of the Co–Co pairs at 8.46 Å", "energy_meV_per_magnetic_atom": -0.4}, {"order": "spins opposed in 2/3 of the Co–Co pairs at 8.46 Å", "energy_meV_per_magnetic_atom": -0.4}, {"order": "parallel spins", "energy_meV_per_magnetic_atom": 0}]}, "structure": {"cell": {"a": 8.463, "c": 8.455}, "sites": [["Ca", "1a", 0, 0, 0], ["Mg", "1c", 0.5, 0.5, 0], ["Mg", "1d", 0.5, 0.5, 0.5], ["Mg", "2e", 0, 0.5, 0.5], ["Mg", "2f", 0, 0.5, 0], ["Mg", "4j", 0.253, 0.253, 0], ["Mg", "4k", 0.25, 0.25, 0.5], ["Mg", "8s", 0.2534, 0, 0.2532], ["Mg", "8t", 0.2503, 0.5, 0.2505], ["Co", "1b", 0, 0, 0.5], ["O", "2g", 0, 0, 0.261], ["O", "2h", 0.5, 0.5, 0.2504], ["O", "4i", 0, 0.5, 0.2518], ["O", "4l", 0.2625, 0, 0], ["O", "4m", 0.2558, 0, 0.5], ["O", "4n", 0.2522, 0.5, 0], ["O", "4o", 0.2509, 0.5, 0.5], ["O", "8r", 0.2497, 0.2497, 0.2501]], "relaxed_in": "r²SCAN+U (U = 2.3 eV on Co)", "starting_structure": "a calculated one from the Materials Project"}, "ground_state": {"method": "r²SCAN+U", "program": "dft", "energy_above_hull_meV_per_atom": 17}, "notes_on_the_results": {"notes": ["By their coarse meshes of k-points, the list's energies can be several meV off.", "The magnetic order is undecided, since the lowest states are too close to rank with confidence. One of them has opposed spins and no net moment, and the values are for another. The spins lie 8.5 Å or more apart and hardly couple, so they would be paramagnetic at all but the lowest temperatures.", "No state is clearly lower than this one, of those found from seven collinear starts. The list's distances and energies, per Co, are from rougher runs with fewer k-points, on the structure relaxed from parallel spins. With the full k-points, and relaxed only where that promised a gain, the best other state lies 0.4 meV per Co lower. That is so slight that parallel spins are shown by convention. The gap depends on the order: in r²SCAN+U and on the same k-points, another state, with opposed spins and no net moment, has a gap that is 0.19 eV wider. The list leaves out the state without moments, which lies at +2023.", "The electrons with a U may settle in several states, and this is the lowest that a search found in this cell. The orbitals with a U have less symmetry than the starting structure, and the atoms were free to follow. A run that starts from free atoms' orbitals, with high parallel spins, ends instead in another insulating state. That lies 4 meV per atom above the lowest state that a search of the orbitals finds, with both on a starting guess that a learned potential had relaxed and DFT hadn't."]}}